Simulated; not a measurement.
{"formula": "Ca5Cu2Au", "space_group": "I4/mcm", "property": "Mössbauer parameters", "of": {"nucleus": "197Au"}, "method": {"name": "r²SCAN", "program": "dft", "known_error": "Those of linear gold(I) were 11 to 38% too small, and those of square-planar gold(III) up to 1.9 mm/s off, most of all where the measured one is near zero."}, "notes": ["Spin–orbit coupling is left out, which can move the gradients at and beside Au. In our tests it moved some heavy elements' by next to nothing, and Bi's in Bi₂Se₃ by over half.", "The line was fitted to shifts from −1.47 to +2.45 mm/s, so one outside that range may be further off."], "values": {"sites": {"Au": {"isomer_shift_mm_per_s": null, "quadrupole_splitting_mm_per_s": -1.51, "Vzz_1e21_V_per_m2": -14.2, "asymmetry": 0, "Vzz_axis": "along c"}}}, "structure": {"cell": {"a": 7.63, "c": 14.758}, "sites": [["Ca", "4c", 0, 0, 0], ["Ca", "16l", 0.174, 0.674, 0.1437], ["Cu", "8h", 0.3891, 0.8891, 0], ["Au", "4a", 0, 0, 0.25]], "relaxed_in": "r²SCAN", "starting_structure": "a calculated one from the Alexandria database"}, "ground_state": {"method": "r²SCAN", "program": "dft", "energy_above_hull_meV_per_atom": 11, "magnetic_order": "none"}, "notes_on_the_results": {"notes": ["The parameters are for atoms at rest. Velocities are for the γ ray of 77.3 keV. The splitting has the sign of eQVzz, for the ground level's tabulated quadrupole moment Q of +547 mb (Stone, IAEA, INDC(NDS)-0833, 2021).", "At Au the isomer shift comes out as +5.94 mm/s.", "By Löwdin's projections in the DFT code, Au's d orbitals hold 9.70 electrons, and dxy + dx²−y² − (dxz + dyz)/2 − dz² is 0.00, with z along the axis of Vzz. These counts move charge from anions to cations, so they compare only between sites with like neighbours, and to about 0.03 electron. A positive imbalance makes Vzz more positive, but uneven p orbitals, which aren't counted, often outweigh it.", "The isomer shift is against a source in Pt, from the density at the nucleus by a straight line that is fitted to the measured shifts of 12 sites. It misses those by nearly a fifth of their range, so the shift isn't given as a value."]}, "run_times": {"this_property": ["r²SCAN single point with electric field gradients (16 atoms, 432 k-points): 44 s on 4 vCPUs (Intel Xeon).", "r²SCAN single point with electric field gradients on a coarser k-mesh as a check (16 atoms, 200 k-points): 38 s on 4 vCPUs (Intel Xeon).", "r²SCAN single point (16 atoms, 200 k-points): 45 s on 4 vCPUs (AMD EPYC).", "Together these used 8.5 vCPU-minutes."]}}